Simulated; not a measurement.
{"material": "Re(0001) on Ta-ended Ta₂B(001) (CuAl₂ structure)", "family": "metal films on borides", "design": {"metal": "Re(0001)", "substrate": "Ta2B(001):Ta"}, "interface": "Re(0001) on Ta-ended Ta₂B(001) (CuAl₂ structure)", "metal_structure": "hcp", "model": "A clean film on a clean face, at 0 K. It is strained to a common cell with at least six of its atoms to a layer, and never to a smaller one or a multiple of that, even where the two lattices match, so it usually meets the face at many different sites. The work of adhesion is the work to part them, or twice the metal's surface energy if that is less. The contact angle follows from it by the Young–Dupré equation.", "method": "r²SCAN+rVV10 with PAW at 450 eV, in the DFT code. The learned potential PET-MAD searched for the face's reconstruction and the film's placing, and DFT relaxed the lowest that it found, with the ceramic's lower half held and the film's outer layers rigid. There is no dipole correction. Each material's crystal and surface energy, and an insulator's band edges, were calculated once beforehand, and aren't among this design's timed runs.", "check_against_measurements": {"summary": "The work of adhesion was compared with published wetting, mostly read at second hand (Samsonov 1973, Passerone 2006 and 2007, and others). Nearly all is of liquid drops, whose works were divided by 0.78, the median ratio of the liquids' measured tensions to the calculated surface energies. On 18 pairs, changes were 1.21 J/m² off, against 1.36 for predicting none. All 18 were calculated to wet fully, though 13 were measured at over 90°, perhaps on oxidised faces. Each value is then twice the metal's surface energy, whatever the substrate. With one disputed pair, Cu on TiB₂, the method is no better than predicting no change. The height is unchecked. Those pairs are all on TiB₂, ZrB₂ and HfB₂, so the other borides are unchecked, as are films of Sb, Bi and compounds.", "properties": {"work of adhesion": {"bar": "missed, with an error in a change of 1.21 J/m² where at most 0.45 was allowed, and 55% of signs right where 80% were needed", "least_change_taken_as_resolved": "1.3 J/m²"}}}, "warnings": ["This face's ending names its highest atoms, or an ionic crystal's highest cation, which needn't make up its whole outer plane."], "work_of_adhesion_J_per_m2": 5.48, "work_to_part_J_per_m2": 5.48, "work_to_part_before_sides_relax_J_per_m2": 5.91, "work_to_part_by_PET_MAD_J_per_m2": 5.25, "given_back_as_sides_relax_J_per_m2": {"film": 0.32, "ceramic": 0.12}, "contact_angle_degrees": 45, "metal_surface_energy_J_per_m2": 3.21, "ceramic_surface_energy_mean_of_both_faces_J_per_m2": 3.34, "first_layer_above_highest_ceramic_atom_angstrom": 2.29, "first_layer_to_nearest_ceramic_atom": {"Re–Ta": {"least_angstrom": 2.59, "mean_angstrom": 2.68, "film_atoms": 15, "film_atoms_near_the_least": 15, "near_means_within_angstrom": 0.35}, "Re–B": {"least_angstrom": 3.49, "mean_angstrom": 3.94, "film_atoms": 15, "film_atoms_near_the_least": 6, "near_means_within_angstrom": 0.35}}, "in_the_top_angstrom_of_a_cell_of_the_bare_face": "4 Ta", "area_angstrom2": 100.1, "film_principal_strains": [0.0279, -0.0109], "angle_as_laid_between_film_shortest_in_plane_bond_and_face_shortest_repeat_degrees": 15.9, "k_mesh": [3, 2, 1], "crystals": ["Ta₂B is indexed in I4/mcm, with a = 5.775 Å, c = 4.853 Å, as DFT relaxed it. It started from the Crystallography Open Database's entry 1511330, which PET-MAD relaxed first."], "structure_relaxed_by_PET_MAD": {"cell_angstrom": [[5.775, 5.775, 0.0], [-11.55, 5.775, 0.0], [0.0, 0.0, 27.949]], "elements": ["Ta", "Ta", "Ta", "Ta", "Ta", "Ta", "Ta", "Ta", "Ta", "Ta", "Ta", "Ta", "B", "B", "B", "B", "B", "B", "Ta", "Ta", "Ta", "Ta", "Ta", "Ta", "Ta", "Ta", "Ta", "Ta", "Ta", "Ta", "B", "B", "B", "B", "B", "B", "Ta", "Ta", "Ta", "Ta", "Ta", "Ta", "Ta", "Ta", "Ta", "Ta", "Ta", "Ta", "B", "B", "B", "B", "B", "B", "Ta", "Ta", "Ta", "Ta", "Ta", "Ta", "Ta", "Ta", "Ta", "Ta", "Ta", "Ta", "B", "B", "B", "B", "B", "B", "Re", "Re", "Re", "Re", "Re", "Re", "Re", "Re", "Re", "Re", "Re", "Re", "Re", "Re", "Re", "Re", "Re", "Re", "Re", "Re", "Re", "Re", "Re", "Re", "Re", "Re", "Re", "Re", "Re", "Re", "Re", "Re", "Re", "Re", "Re", "Re", "Re", "Re", "Re", "Re", "Re", "Re", "Re", "Re", "Re", "Re", "Re", "Re", "Re", "Re", "Re", "Re", "Re", "Re", "Re", "Re", "Re", "Re", "Re", "Re"], "positions_angstrom": [[-0.978, 3.834, 13.428], [-6.773, 3.85, 13.457], [-6.848, 9.773, 13.46], [0.977, 7.687, 13.436], [-4.831, 7.675, 13.432], [1.104, 1.818, 13.466], [-3.945, 4.716, 13.4], [-9.559, 4.732, 13.465], [1.842, 4.891, 13.462], [3.924, 6.843, 13.47], [-1.933, 6.712, 13.407], [-7.605, 6.818, 13.47], [-2.91, 2.884, 12.15], [-2.892, 8.626, 12.152], [-8.641, 8.7, 12.2], [-5.784, 5.748, 12.167], [-5.736, 11.572, 12.182], [-0.028, 5.771, 12.146], [1.929, 6.722, 11.017], [-3.858, 6.711, 11.01], [-9.592, 6.751, 11.017], [-0.946, 1.941, 11.017], [-0.966, 7.699, 11.011], [-6.726, 7.716, 11.018], [-1.95, 4.809, 11.009], [-7.715, 4.814, 11.023], [3.86, 4.843, 11.014], [-4.836, 3.831, 11.004], [-4.822, 9.621, 11.025], [0.963, 3.84, 11.024], [-5.786, 5.771, 9.871], [0.016, 0.008, 9.88], [-0.003, 5.767, 9.895], [-2.89, 2.878, 9.878], [-2.895, 8.657, 9.896], [2.896, 2.9, 9.863], [-0.963, 3.85, 8.572], [-6.738, 3.85, 8.572], [-6.738, 9.626, 8.572], [0.963, 7.7, 8.572], [-4.812, 7.7, 8.572], [0.963, 1.925, 8.572], [-3.85, 4.812, 8.572], [-3.85, 10.588, 8.572], [1.925, 4.812, 8.572], [-1.925, 0.963, 8.572], [-1.925, 6.738, 8.572], [-7.7, 6.738, 8.572], [-2.888, 2.888, 7.351], [-2.888, 8.663, 7.351], [2.888, 2.888, 7.351], [-5.776, 5.775, 7.35], [5.775, 5.775, 7.35], [-0.0, 5.775, 7.35], [1.92, 6.743, 6.147], [-3.856, 6.743, 6.147], [-9.631, 6.743, 6.147], [-0.968, 1.92, 6.148], [-0.968, 7.695, 6.148], [-6.743, 7.695, 6.148], [-1.92, 4.808, 6.148], [-7.696, 4.808, 6.148], [3.855, 4.808, 6.148], [-4.808, 3.854, 6.148], [-4.808, 9.63, 6.148], [0.967, 3.854, 6.148], [-5.776, 5.774, 5.5], [-5.776, 11.55, 5.5], [-0.0, 5.774, 5.5], [-2.888, 2.888, 5.5], [-2.888, 8.663, 5.5], [2.887, 2.888, 5.5], [-9.404, 9.502, 15.816], [-7.537, 11.425, 15.802], [-10.047, 12.334, 15.784], [-12.698, 13.289, 15.796], [-15.378, 13.984, 15.802], [-18.197, 14.464, 15.807], [-5.744, 13.546, 15.832], [-8.288, 14.369, 15.665], [-10.844, 15.131, 15.788], [-13.653, 15.981, 15.813], [-16.499, 16.61, 15.814], [-12.018, 10.573, 15.824], [-8.872, 17.118, 15.729], [-11.608, 17.694, 15.662], [-14.544, 18.479, 15.811], [-7.807, 9.999, 18.001], [-5.91, 11.958, 18.024], [-8.553, 12.77, 17.98], [-11.222, 13.524, 17.999], [-13.961, 14.292, 18.023], [-16.677, 15.02, 17.999], [-4.011, 13.881, 18.031], [-6.687, 14.731, 17.98], [-9.329, 15.476, 17.963], [-12.031, 16.216, 17.985], [-14.784, 16.953, 18.026], [-10.475, 10.81, 17.992], [-13.198, 11.631, 18.0], [-15.905, 12.371, 17.948], [-12.84, 18.85, 17.986], [-9.359, 9.669, 20.224], [-7.434, 11.594, 20.224], [-10.129, 12.364, 20.224], [-12.824, 13.134, 20.224], [-15.519, 13.904, 20.224], [-18.214, 14.674, 20.224], [-5.509, 13.519, 20.224], [-8.204, 14.289, 20.224], [-10.899, 15.059, 20.224], [-13.594, 15.829, 20.224], [-16.289, 16.599, 20.224], [-12.054, 10.439, 20.224], [-8.974, 16.984, 20.224], [-11.669, 17.754, 20.224], [-14.364, 18.524, 20.224], [-7.819, 10.054, 22.449], [-5.894, 11.979, 22.449], [-8.589, 12.749, 22.449], [-11.284, 13.519, 22.449], [-13.979, 14.289, 22.449], [-16.674, 15.059, 22.449], [-3.969, 13.904, 22.449], [-6.664, 14.674, 22.449], [-9.359, 15.444, 22.449], [-12.054, 16.214, 22.449], [-14.749, 16.984, 22.449], [-10.514, 10.824, 22.449], [-13.209, 11.594, 22.449], [-15.904, 12.364, 22.449], [-12.824, 18.909, 22.449]]}, "structure_relaxed_by_DFT": {"cell_angstrom": [[5.775, 5.775, 0.0], [-11.55, 5.775, 0.0], [0.0, 0.0, 27.949]], "elements": ["Ta", "Ta", "Ta", "Ta", "Ta", "Ta", "Ta", "Ta", "Ta", "Ta", "Ta", "Ta", "B", "B", "B", "B", "B", "B", "Ta", "Ta", "Ta", "Ta", "Ta", "Ta", "Ta", "Ta", "Ta", "Ta", "Ta", "Ta", "B", "B", "B", "B", "B", "B", "Ta", "Ta", "Ta", "Ta", "Ta", "Ta", "Ta", "Ta", "Ta", "Ta", "Ta", "Ta", "B", "B", "B", "B", "B", "B", "Ta", "Ta", "Ta", "Ta", "Ta", "Ta", "Ta", "Ta", "Ta", "Ta", "Ta", "Ta", "B", "B", "B", "B", "B", "B", "Re", "Re", "Re", "Re", "Re", "Re", "Re", "Re", "Re", "Re", "Re", "Re", "Re", "Re", "Re", "Re", "Re", "Re", "Re", "Re", "Re", "Re", "Re", "Re", "Re", "Re", "Re", "Re", "Re", "Re", "Re", "Re", "Re", "Re", "Re", "Re", "Re", "Re", "Re", "Re", "Re", "Re", "Re", "Re", "Re", "Re", "Re", "Re", "Re", "Re", "Re", "Re", "Re", "Re", "Re", "Re", "Re", "Re", "Re", "Re"], "positions_angstrom": [[-0.975, 3.83, 13.428], [-6.773, 3.834, 13.427], [-6.793, 9.754, 13.408], [0.961, 7.677, 13.42], [-4.851, 7.685, 13.409], [1.068, 1.844, 13.418], [-3.93, 4.731, 13.395], [-9.561, 4.753, 13.423], [1.899, 4.864, 13.406], [3.944, 6.813, 13.434], [-1.954, 6.726, 13.381], [-7.639, 6.863, 13.465], [-2.914, 2.878, 12.171], [-2.903, 8.629, 12.171], [-8.64, 8.718, 12.198], [-5.787, 5.75, 12.186], [-5.721, 11.575, 12.183], [-0.031, 5.764, 12.166], [1.931, 6.719, 10.989], [-3.851, 6.715, 10.984], [-9.599, 6.748, 10.981], [-0.954, 1.936, 10.989], [-0.964, 7.702, 10.974], [-6.73, 7.706, 11.0], [-1.951, 4.81, 10.984], [-7.719, 4.815, 10.997], [3.859, 4.839, 10.973], [-4.829, 3.835, 10.987], [-4.818, 9.614, 10.978], [0.956, 3.838, 10.978], [-5.784, 5.77, 9.806], [0.013, 0.008, 9.805], [-0.004, 5.772, 9.827], [-2.894, 2.881, 9.808], [-2.891, 8.66, 9.813], [2.896, 2.898, 9.798], [-0.963, 3.85, 8.572], [-6.738, 3.85, 8.572], [-6.738, 9.626, 8.572], [0.963, 7.7, 8.572], [-4.812, 7.7, 8.572], [0.963, 1.925, 8.572], [-3.85, 4.812, 8.572], [-3.85, 10.588, 8.572], [1.925, 4.812, 8.572], [-1.925, 0.963, 8.572], [-1.925, 6.738, 8.572], [-7.7, 6.738, 8.572], [-2.888, 2.888, 7.351], [-2.888, 8.663, 7.351], [2.888, 2.888, 7.351], [-5.776, 5.775, 7.35], [5.775, 5.775, 7.35], [-0.0, 5.775, 7.35], [1.92, 6.743, 6.147], [-3.856, 6.743, 6.147], [-9.631, 6.743, 6.147], [-0.968, 1.92, 6.148], [-0.968, 7.695, 6.148], [-6.743, 7.695, 6.148], [-1.92, 4.808, 6.148], [-7.696, 4.808, 6.148], [3.855, 4.808, 6.148], [-4.808, 3.854, 6.148], [-4.808, 9.63, 6.148], [0.967, 3.854, 6.148], [-5.776, 5.774, 5.5], [-5.776, 11.55, 5.5], [-0.0, 5.774, 5.5], [-2.888, 2.888, 5.5], [-2.888, 8.663, 5.5], [2.887, 2.888, 5.5], [-9.395, 9.48, 15.765], [-7.534, 11.416, 15.751], [-10.016, 12.346, 15.781], [-12.691, 13.295, 15.784], [-15.327, 14.011, 15.732], [-18.166, 14.42, 15.748], [-5.771, 13.579, 15.796], [-8.296, 14.368, 15.639], [-10.837, 15.11, 15.771], [-13.635, 15.997, 15.779], [-16.539, 16.588, 15.778], [-11.97, 10.601, 15.79], [-8.856, 17.123, 15.721], [-11.582, 17.668, 15.666], [-14.576, 18.455, 15.78], [-7.767, 10.01, 17.921], [-5.856, 11.965, 17.952], [-8.516, 12.769, 17.902], [-11.211, 13.494, 17.933], [-13.962, 14.264, 17.944], [-16.655, 15.008, 17.924], [-3.97, 13.896, 17.951], [-6.651, 14.724, 17.91], [-9.306, 15.466, 17.892], [-12.018, 16.19, 17.91], [-14.764, 16.928, 17.944], [-10.452, 10.799, 17.931], [-13.182, 11.618, 17.92], [-15.911, 12.363, 17.866], [-12.842, 18.854, 17.908], [-9.345, 9.673, 20.162], [-7.42, 11.598, 20.162], [-10.115, 12.368, 20.162], [-12.81, 13.138, 20.162], [-15.505, 13.908, 20.162], [-18.2, 14.678, 20.162], [-5.495, 13.523, 20.162], [-8.19, 14.293, 20.162], [-10.885, 15.063, 20.162], [-13.58, 15.833, 20.162], [-16.275, 16.603, 20.162], [-12.04, 10.443, 20.162], [-8.96, 16.988, 20.162], [-11.655, 17.758, 20.162], [-14.35, 18.528, 20.162], [-7.805, 10.058, 22.387], [-5.88, 11.983, 22.387], [-8.575, 12.753, 22.387], [-11.27, 13.523, 22.387], [-13.965, 14.293, 22.387], [-16.66, 15.063, 22.387], [-3.955, 13.908, 22.387], [-6.65, 14.678, 22.387], [-9.345, 15.448, 22.387], [-12.04, 16.218, 22.387], [-14.735, 16.988, 22.387], [-10.5, 10.828, 22.387], [-13.195, 11.598, 22.387], [-15.89, 12.368, 22.387], [-12.81, 18.913, 22.387]]}, "run_times": ["search of a film's placings with PET-MAD (132 atoms): 91 s on 16 vCPUs (AMD EPYC).", "r²SCAN+rVV10 relaxation of a slab, 5 runs (60 to 132 atoms): 33 to 606 s each on 16 vCPUs (AMD EPYC, Intel Xeon)."]}